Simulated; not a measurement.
{"formula": "Ti6O", "space_group": "P-31m", "property": "core-level shift in X-ray photoemission", "of": {"line": "O 1s", "reference": "IrO₂, in space group 136"}, "method": {"name": "r²SCAN without spin–orbit coupling, with a core electron lifted to the Fermi level on one atom in a supercell of 42 atoms, and the valence electrons relaxed (ΔSCF). Our own script subtracts the reference crystal's result", "program": "VASP 6.6.1", "known_error": "In our tests on 43 lines of metals it missed the measured shifts by 0.3 eV on average, and Pd's and Pt's in intermetallics were about 0.6 too high."}, "notes": ["A positive shift is a higher binding energy than the reference's. The initial-state part is from the level's depth in the ground state, and the screening part is positive where the hole is screened less well than in the reference. Satellites, vibrations and surfaces are left out.", "The level's depth is from the crystal's own cell, and the screening part from two runs of the supercell with the same settings, with the hole and without. There the hole's atom is a species of its own, and the others may have softer PAW files.", "The reference was calculated at its measured structure.", "The remaining notes are on the crystal's structure and ground state.", "A real form can lie above another if it is made at high pressure or temperature. DFT can also misrank two forms, as r²SCAN puts rutile above anatase, and hcp Co above bcc."], "values": {"binding_energy_from_the_fermi_level_eV": 531.8, "binding_energy_shift_eV": 1.8, "initial_state_part_eV": 1.2, "screening_part_eV": 0.59, "counted_from": "the Fermi level", "reference_counted_from": "the Fermi level"}, "structure": {"cell": {"a": 5.105, "c": 4.724}, "sites": [["Ti", "6k", 0.3306, 0, 0.2603], ["O", "1a", 0, 0, 0]], "relaxed_in": "r²SCAN", "starting_structure": "a calculated one from the Materials Project"}, "ground_state": {"method": "r²SCAN", "program": "our DFT code", "energy_above_hull_meV_per_atom": 12, "magnetic_order": "none"}, "notes_on_the_results": {"notes": ["The remaining notes are on the crystal's structure and ground state.", "The crystal lies 12 meV per atom above another structure of this formula, a measured one (COD 1529015) in space group P-31c."]}, "run_times": {"this_property": ["VASP, r²SCAN ground state with its core levels, 2 runs: 61 s (6 atoms, 1,408 k-points) and 93 s (7 atoms, 1,100 k-points) on 16 vCPUs.", "VASP, r²SCAN ΔSCF core-level binding energy from a ground state and a core-hole run, 2 runs: 12 min (42 atoms, 48 k-points) and 15 min (48 atoms, 75 k-points) on 16 vCPUs (Intel Xeon).", "Together these used 7.7 vCPU-hours.", "Its runs, timed or not, include those on its reference."]}}